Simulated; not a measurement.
{"formula": "Ag3NiBr8", "space_group": "C2/m", "property": "orbital make-up of the electronic states", "method": {"name": "r²SCAN+U+rVV10 (U = 2.4 eV on Ni), with Löwdin's projections of the states", "program": "our DFT code", "known_error": "In our tests on eleven compounds of Cr to Ni, VASP's U, which acts on other orbitals than our DFT code's, gave the d states 1 to 9 points more of the valence edge, in one made the lowest empty state another band's, and moved the d states' centre up by up to 0.4 eV and the anion's p down by up to 0.6 in the five where those were compared, while another choice of orbitals often changes a share by 10 to 60% of itself."}, "notes": ["Our DFT code projects the states on free atoms' orbitals, made orthogonal by Löwdin's method, and our own script averages over energy, so counts and shares are approximate.", "A shell's centre is the mean energy of the middle 80% of its filled states, over all its element's atoms, and its marks are the means around their 10% and 90% points. Its count includes its share of the bonds, so a formally empty shell has one too.", "Energies are from the Fermi level, and states are counted down to −12 eV, or −17 for Br 4p. A shell may have gaps between its marks, so its centre is a mean and needn't be a level. Weight in a distant band can pull a mark far out, and the centre too.", "The U lowers the filled states of the shell that it acts on and raises the empty ones, so these figures depend on its size.", "Densities of states are of both spins, and are converged to about 5%, except beside narrow peaks and in dips. Those at the Fermi level are averaged over about 0.1 eV, so beside a steep edge they take in its tail.", "The rest of the states lies in shells that aren't named, such as most elements' outer s, or in no orbital, as between the atoms. Most metals' empty p shells aren't projected on, so their neighbours' counts and shares take in part of that weight.", "These states are calculated without spin–orbit coupling, which would split Br 4p.", "The remaining notes are on the crystal's structure and ground state.", "r²SCAN+U+rVV10 can choose the wrong magnetic order, or give one to a crystal that really has none."], "caution": "The crystal's structure or ground state is in some doubt; see the notes after the results.", "values": {"filled_shells": {"Ag 4d": {"electrons_per_atom": 9.6, "centre_eV": -3.61, "lower_mark_eV": -4.9, "upper_mark_eV": -1.8}, "Ni 3d": {"electrons_per_atom": 8.3, "centre_eV": -4.04, "lower_mark_eV": -5.7, "upper_mark_eV": -2.3}, "Br 4p": {"electrons_per_atom": 5.4, "centre_eV": -2.55, "lower_mark_eV": -4.8, "upper_mark_eV": -0.8}}, "states_at_the_fermi_level_per_eV_per_atom": 0.48, "mean_states_per_eV_per_atom_in_ranges_from_the_fermi_level": {"−1.5 to 0 eV": 0.8, "−0.3 to 0 eV": 0.33, "0 to 0.3 eV": 0.52, "0 to 1.5 eV": 0.17}, "shares_at_the_fermi_level_percent": {"Br 4p": 72, "Ag 4d": 27, "the rest": 1}, "states_at_the_fermi_level_per_eV_per_atom_of_its_element": {"Ag 4d": 0.51, "Ni 3d": 0.019, "Br 4p": 0.51}}, "structure": {"cell": {"a": 14.195, "b": 7.404, "c": 7.13, "beta": 122.38}, "sites": [["Ag", "2a", 0, 0, 0], ["Ag", "4e", 0.25, 0.25, 0], ["Ni", "2b", 0, 0.5, 0], ["Br", "4i", 0.2601, 0, 0.2651], ["Br", "4i", 0.2772, 0, 0.7656], ["Br", "8j", -0.0064, 0.2544, 0.7461]], "relaxed_in": "r²SCAN+U+rVV10 (U = 2.4 eV on Ni)", "starting_structure": "a calculated one from the Alexandria database"}, "ground_state": {"method": "r²SCAN+U+rVV10", "program": "our DFT code", "energy_above_hull_meV_per_atom": 25, "magnetic_order": "antiferromagnetic"}, "notes_on_the_results": {"notes": ["Within 1.5 eV of the Fermi level the density of states, per eV and atom and averaged over about 0.1 eV, is highest (1.12) at −1.05 eV. Within 1.5 eV of the Fermi level it is lowest (0.000) at +1.25 eV.", "The remaining notes are on the crystal's structure and ground state.", "The electrons with a U may settle in several states, and this is the lowest that a search found in this cell.", "The crystal comes out as a metal with its U, which suits insulators: a U favours moments, and an order of charges or orbitals that would open a gap can be missed."]}, "run_times": {"this_property": ["Our DFT code, r²SCAN+U+rVV10 single point with density of states, with its SCF unconverged (24 atoms, 6×6×6 k-mesh, 11×11×11 k-mesh for the density of states, spin-polarised): 17 min on 16 vCPUs (Intel Xeon).", "Our DFT code, r²SCAN+U+rVV10 single point with density of states (24 atoms, 6×6×6 k-mesh, 11×11×11 k-mesh for the density of states, spin-polarised): 19 min on 32 vCPUs (Intel Xeon).", "Together these used 14 vCPU-hours."]}}